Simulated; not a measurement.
{"step": "Si–Si + HF → Si–F + H–Si", "site": "a vacancy of O", "place": "2.1 Å into the amorphous SiO₂ from interface 1, the Si face, (0001), of 4H-SiC under nitrided SiO₂", "stack": "nitrided SiO₂ on the polar faces of 4H-SiC", "series": ["the reactions of one O vacancy (at O282, a vacancy of O) in a stack of nitrided SiO₂ on the polar faces of 4H-SiC, by the reagent", "the step Si–Si + HF → Si–F + H–Si, at the O vacancy of amorphous SiO₂ in a stack of nitrided SiO₂ on the polar faces of 4H-SiC, by its depth at interface 1, the Si face, (0001), of 4H-SiC under nitrided SiO₂"], "model": "The clean cell has 283 atoms and is 11.1 × 11.1 Å in the plane. It repeats 15 Å of 4H-SiC and 12 Å of amorphous SiO₂, with no vacuum. In the plane the 4H-SiC has r²SCAN's lattice constant (a = 3.078 Å). The film is one small, fully bonded network of about 2.3 g/cm³, which stands in for the glass. It has five N atoms near interface 1, but its band edges and permittivity are taken as the pure oxide's. Interface 1 has six Si–O and five Si–N bonds to the film, with one C adatom on three Si. Interface 2 has three C–Si and three C–O bonds to the film, with eight threefold N atoms in place of C. The cell is one of 48 networks that were annealed by switching bonds under a model of springs, with three H atoms on chosen sorts of site. The learned potential PET-MAD relaxed the lowest, and r²SCAN chose among eight for a low energy, a clean gap, a small field in the channel and a usual density. The cell was aged until 47 anneals and pushes with PET-MAD proposed nothing that r²SCAN put 0.01 eV lower. r²SCAN then relaxed its atoms and its period. A real interface has many local structures, and this is only one.", "method": "Plane-wave PAW DFT in our DFT code, with waves that fade out about a cutoff of 510 eV and end at 561, the one k-point (¼, ¼, ¼) and 0.01 eV of Gaussian smearing. A model of springs sketched routes for this step, with its possible partners and the sides from which they meet. A learned potential followed those, and proposed 3 routes. The meta-GGA r²SCAN took a single point at each one's top, and relaxed the ends of the lowest 2, with all atoms free in a fixed lattice. It ran a climbing-image nudged elastic band of five inner images on 2 of them, and the one with about the lowest top is given, with a preference for the named bonds and for low ends. The screened hybrid HSE06 then relaxed that route's ends and band again. The values in the double range-separated hybrid HISS are single points on HSE06's structures. The values in r²SCAN+rVV10 and the GGA RPBE are single points on r²SCAN's structures. The periodic images of each stage's fitted dipole are removed by this study's own model of layered dielectrics. Every functional's start, top and end were solved with a search for lower electronic states. This is one step at one site of one model, and another mechanism can be lower. The energies have no vibrations, tunnelling or temperature.", "known_errors": "Against 10 measured activation energies of H₂'s reaction with dangling bonds and of the H's loss, with zero-point terms, HSE06 was 0.35 eV off on average (16% of their size). That missed our marks, but beat predicting no change between like cases. The others' mean misses were: HISS 0.36 eV (17%), r²SCAN 0.39 eV (18%). At the Si and Ge of a channel, its barriers counted from H₂ in the gas were on average 0.33 eV too low (21%), and its energies to free an H atom 0.48 eV too high (18%). Some of the measured barriers count from H₂ dissolved in the oxide, which could move that first error by 0.1 eV (6%) either way. Those are all in Si, SiGe, SiC or SiO₂, and no other material's, passivant's or step's energy was checked. In 162 cases drawn at random, a wider search from another seed found a top over 0.1 eV lower in r²SCAN for 11, by up to 1.05 eV (65% of its barrier). In 124 cases, VASP's r²SCAN barrier on the same structures differed by 0.01 eV on average (0.9%). A site alone was relaxed once from the clean stack's structure, with no search for lower forms. ", "notes": ["In HSE06 and r²SCAN the program warned that an end may lie above its minimum, which would make the barrier from it too low."], "conventions": "The reaction energy is the end's less the start's. Each is this route's own local minimum, with the reactants or the products side by side, and their lowest form can lie well under it. Atoms keep their numbers in the clean stack, but for added ones and the site's own H, which follow those, and z runs across the layers. Each near atom is given in one periodic image, so a bond may cross the cell's edge. An IAO charge is an atom's charge in our DFT code's intrinsic atomic orbitals.", "bonds_in_HSE06": {"broken": ["Si210–Si211", "F284–H285"], "formed": ["Si210–F284", "Si211–H285"]}, "barrier_eV": {"HSE06": 0.98, "HISS": 1.07, "r²SCAN": 0.82, "r²SCAN+rVV10": 0.81, "RPBE": 0.96}, "reverse_barrier_eV": {"HSE06": 3.32, "HISS": 3.68, "r²SCAN": 3.31, "r²SCAN+rVV10": 3.28, "RPBE": 2.87}, "reaction_energy_eV": {"HSE06": -2.34, "HISS": -2.61, "r²SCAN": -2.49, "r²SCAN+rVV10": -2.47, "RPBE": -1.92}, "eV over the neutral site alone and HF in the gas": {"start": {"HSE06": -0.25, "HISS": -0.28, "r²SCAN": -0.37, "r²SCAN+rVV10": -0.51, "RPBE": -0.08}, "top": {"HSE06": 0.72, "HISS": 0.78, "r²SCAN": 0.46, "r²SCAN+rVV10": 0.3, "RPBE": 0.88}, "end": {"HSE06": -2.59, "HISS": -2.89, "r²SCAN": -2.85, "r²SCAN+rVV10": -2.98, "RPBE": -2.0}}, "agreement_of_the_functionals": {"spread_of_the_barrier": "0.26 eV, or 27% of HSE06's barrier", "all_give_the_reaction_energy_one_sign": true}, "paths": {"HSE06": {"distance_along_it_angstrom": [0.0, 1.86, 2.58, 3.89, 5.77, 7.93, 8.12], "uncorrected_energy_eV": [0.0, 0.09, 0.01, 0.23, 0.98, -2.34, -2.34], "lengths_angstrom": {"Si210–Si211": [2.43, 2.42, 2.42, 2.43, 2.75, 3.62, 3.64], "Si210–F284": [3.87, 3.23, 3.03, 2.81, 2.02, 1.59, 1.59], "Si211–H285": [4.33, 4.21, 3.99, 3.25, 1.94, 1.44, 1.44], "F284–H285": [0.94, 0.93, 0.93, 0.92, 1.08, 2.24, 2.27]}}, "r²SCAN": {"distance_along_it_angstrom": [0.0, 0.98, 1.52, 2.66, 4.07, 6.02, 8.35], "uncorrected_energy_eV": [0.0, 0.1, 0.14, 0.12, 0.07, 0.82, -2.49], "lengths_angstrom": {"Si210–Si211": [2.44, 2.43, 2.43, 2.43, 2.43, 2.74, 3.63], "Si210–F284": [3.86, 3.35, 3.35, 3.27, 2.82, 2.07, 1.59], "Si211–H285": [4.33, 3.97, 3.58, 4.14, 3.56, 1.94, 1.44], "F284–H285": [0.94, 0.93, 0.93, 0.93, 0.93, 1.1, 2.26]}}}, "hydrogen's_vibrations_in_r²SCAN": {"moving_atoms_with_all_others_held": ["H285"], "harmonic_modes_per_cm": {"start": [628, 686, 3535], "top": ["320i", 879, 1545], "end": [786, 919, 2448]}, "zero_point_energy_to_add_eV": {"barrier": {"H": -0.15, "D": -0.106}, "reverse_barrier": {"H": -0.107, "D": -0.076}, "reaction_energy": {"H": -0.043, "D": -0.031}}}, "rates": {"about": "Estimates as (kT/h) exp(−barrier/kT), with any zero-point term above, and with no entropy or tunnelling. They are for atoms that already lie as at that end, so the supply of a reactant isn't in them. A barrier under 0.15 eV has none, nor has a path with no top between its ends, or an end that is held or that lies over a dip. The isotope ratio is from the harmonic partition functions of the modes above. An error of 0.1 eV is a factor of 18 at 125 °C, and of 6 at 400 °C.", "forward at 125 °C": {"log10_per_second": {"HSE06": 2.4, "HISS": 1.3, "r²SCAN": 4.4, "r²SCAN+rVV10": 4.6, "RPBE": 2.7}, "spread_in_decades": 3.3, "rate_over_that_with_D_for_every_moving_H": 4.1}, "forward at 400 °C": {"log10_per_second": {"HSE06": 6.9, "HISS": 6.3, "r²SCAN": 8.1, "r²SCAN+rVV10": 8.2, "RPBE": 7.1}, "spread_in_decades": 1.9, "rate_over_that_with_D_for_every_moving_H": 2.5}, "reverse at 125 °C": {"log10_per_second": {"HSE06": -27.8, "HISS": -32.3, "r²SCAN": -27.6, "r²SCAN+rVV10": -27.2, "RPBE": -22.1}, "spread_in_decades": 10.2, "rate_over_that_with_D_for_every_moving_H": 2.7}, "reverse at 400 °C": {"log10_per_second": {"HSE06": -10.9, "HISS": -13.6, "r²SCAN": -10.8, "r²SCAN+rVV10": -10.6, "RPBE": -7.5}, "spread_in_decades": 6.1, "rate_over_that_with_D_for_every_moving_H": 1.9}}, "electrons_in_HSE06": {"gap of 4H-SiC, eV": 3.13, "start": {"iao_charges": {"F284": -0.53, "H285": 0.47, "Si211": 1.25, "Si210": 1.31}}, "top": {"iao_charges": {"F284": -0.48, "H285": 0.27, "Si211": 1.18, "Si210": 1.53}}, "end": {"iao_charges": {"F284": -0.54, "H285": -0.15, "Si211": 1.45, "Si210": 1.78}}}, "ends_in_HSE06": {"start": [{"atom": "F284", "bonds_angstrom": {"H285": 0.937}}, {"atom": "H285", "bonds_angstrom": {"F284": 0.937}}, {"atom": "Si211", "bonds_angstrom": {"O278": 1.657, "O234": 1.661, "N189": 1.781, "Si210": 2.426}, "bond_angles_degrees": [81.0, 96.2, 98.5, 113.9, 120.7, 125.0]}, {"atom": "Si210", "bonds_angstrom": {"O226": 1.605, "O232": 1.633, "N186": 1.74, "Si211": 2.426}, "bond_angles_degrees": [87.5, 104.9, 105.5, 108.0, 109.2, 137.0]}], "end": [{"atom": "F284", "bonds_angstrom": {"Si210": 1.586}}, {"atom": "H285", "bonds_angstrom": {"Si211": 1.44}}, {"atom": "Si211", "bonds_angstrom": {"H285": 1.44, "O278": 1.638, "O234": 1.657, "N189": 1.757}, "bond_angles_degrees": [95.4, 100.1, 105.4, 105.9, 118.1, 132.6]}, {"atom": "Si210", "bonds_angstrom": {"F284": 1.586, "O226": 1.595, "O232": 1.611, "N186": 1.711}, "bond_angles_degrees": [101.3, 106.3, 106.5, 112.1, 114.3, 116.2]}]}, "near_atoms_in_HSE06_angstrom": {"start": {"H285": [0.51, -2.73, 1.18], "F284": [0.12, -1.92, 0.94], "Si211": [1.3, 1.34, -0.07], "Si210": [-1.04, 1.38, -0.72], "H182": [1.55, -1.61, -0.92], "O234": [1.88, 0.72, 1.36], "O232": [-2.03, 0.49, -1.66], "O226": [-1.91, 1.78, 0.57], "O278": [0.88, 2.83, 0.53], "C181": [1.58, -1.59, -2.01], "O246": [-0.13, 1.31, 2.95], "N186": [-0.71, 2.89, -1.52], "N189": [2.42, 1.88, -1.35], "Si178": [0.48, -0.53, -3.32], "Si218": [1.51, 1.44, 2.8], "Si205": [0.25, 3.91, -0.51], "Si193": [-3.29, 1.41, 1.29], "O247": [-2.8, 0.85, 2.72], "O261": [-4.07, 0.27, 0.46], "Si176": [-2.52, 0.41, -3.24], "Si179": [-0.56, 2.68, -3.23], "Si171": [2.41, 1.81, -3.12], "O256": [1.17, -4.23, 1.68], "Si195": [2.96, 3.5, -0.91], "O266": [-2.32, -4.06, 0.57], "O264": [3.41, -2.96, 1.78], "O238": [3.45, 3.49, 0.6], "H183": [-3.53, 3.34, -1.74], "Si221": [2.64, -4.2, 2.41], "Si209": [0.21, -5.52, 2.04]}, "top, those over 0.1 Å from the start": {"H285": [0.0, 0.0, 0.0], "F284": [-0.96, -0.41, 0.29], "Si211": [1.43, 1.3, -0.05], "Si210": [-1.24, 1.34, -0.68], "O234": [2.01, 0.73, 1.41], "O232": [-2.21, 0.52, -1.68], "O226": [-2.07, 1.97, 0.53], "N186": [-0.67, 2.77, -1.5]}, "end, those over 0.1 Å from the start": {"H285": [1.21, 0.02, -0.53], "F284": [-0.9, 0.43, 0.16], "Si211": [1.87, 1.18, 0.01], "Si210": [-1.69, 1.52, -0.69], "H182": [1.59, -1.78, -0.94], "O234": [2.32, 0.77, 1.55], "O232": [-2.54, 0.58, -1.68], "O226": [-2.62, 2.31, 0.34], "O278": [0.93, 2.45, 0.45], "C181": [1.59, -1.71, -2.02], "O246": [-0.02, 1.23, 2.89], "N186": [-0.73, 2.7, -1.48], "N189": [2.74, 1.9, -1.34], "Si218": [1.6, 1.48, 2.85], "Si205": [0.32, 3.64, -0.46], "Si193": [-3.6, 1.53, 1.36], "O247": [-2.7, 1.04, 2.6], "O261": [-4.21, 0.23, 0.6], "Si176": [-2.62, 0.39, -3.3], "O256": [0.92, -4.23, 1.69], "Si195": [3.08, 3.54, -0.91], "O264": [3.23, -2.91, 1.67], "Si221": [2.42, -4.12, 2.32], "Si209": [0.15, -5.63, 2.05]}}, "other_routes_in_r²SCAN": ["Its top lies 0.65 eV under the given one's, and in it Si210–F284 also breaks, Si211–H285 also breaks, Si210–Si211 doesn't change as named and F284–H285 doesn't change as named."], "in_a_second_code_eV": {"about": "r²SCAN single points on the same structures, over the start and uncorrected.", "VASP 6.6.1": {"top": 0.84, "end": -2.48}, "our DFT code": {"top": 0.82, "end": -2.49}}, "run_times": ["r²SCAN relaxation in our DFT code (283 atoms): 42 s on 16 vCPUs (AMD EPYC).", "r²SCAN single point with a search for lower states in our DFT code, 2 runs (282 to 283 atoms): 96 to 118 s each on 16 vCPUs (AMD EPYC).", "searches for saddles and their ends with a learned potential, and not DFT (284 atoms): 57 s on one shared H100.", "r²SCAN single point in our DFT code, 3 runs (284 atoms): 41 to 61 s each on 16 vCPUs (AMD EPYC, AMD EPYC 9755, Intel Xeon).", "r²SCAN relaxation of a reaction's end in our DFT code, 5 runs (282 to 284 atoms): 71 to 141 s each on 16 vCPUs (AMD EPYC, AMD EPYC 9755, Intel Xeon 6975P-C, Intel Xeon Platinum 8488C).", "r²SCAN elastic band in our DFT code, 2 runs (284 atoms): 36 to 78 s each on one H100.", "r²SCAN single point with a search for lower states in our DFT code, 3 runs (284 atoms): 11 to 12 s each on one H100.", "HSE06 relaxation in our DFT code (283 atoms): 272 s on 16 vCPUs (AMD EPYC).", "HSE06 single point with a search for lower states in our DFT code, 4 runs (283 to 284 atoms): 32 to 34 s each on one H100.", "HSE06 relaxation of a reaction's end in our DFT code, 2 runs (284 atoms): 14 s each on one H100.", "HSE06 elastic band in our DFT code (284 atoms): 121 s on one H100.", "HSE06 relaxation of a reaction's end in our DFT code (282 atoms): 257 s on 16 vCPUs (AMD EPYC).", "HSE06 single point with a search for lower states in our DFT code (282 atoms): 649 s on 32 vCPUs (AMD EPYC).", "HISS single point with a search for lower states in our DFT code, 3 runs (284 atoms): 47 to 48 s each on one H100.", "HISS single point with a search for lower states in our DFT code (283 atoms): 56 s on one H200.", "HISS single point with a search for lower states in our DFT code (282 atoms): 607 s on 32 vCPUs (AMD EPYC).", "RPBE single point with a search for lower states in our DFT code, 3 runs (284 atoms): 10 s each on one H100.", "RPBE single point with a search for lower states in our DFT code, 2 runs (282 to 283 atoms): 116 to 119 s each on 16 vCPUs (AMD EPYC, Intel Xeon 6975P-C).", "r²SCAN+rVV10 single point with a search for lower states in our DFT code, 3 runs (284 atoms): 11 to 12 s each on one H100.", "r²SCAN+rVV10 single point with a search for lower states in our DFT code, 2 runs (282 to 283 atoms): 91 to 126 s each on 16 vCPUs (AMD EPYC).", "r²SCAN displacements of hydrogen in our DFT code, 3 runs (284 atoms): 223 to 240 s each on 16 vCPUs (AMD EPYC 9755, Intel Xeon 6975P-C)."]}